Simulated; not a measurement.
{"formula": "C14H14O3", "space_group": "P-1", "property": "effective masses", "method": {"name": "r²SCAN+rVV10 without spin–orbit coupling or phonons, as the bare bands' conductivity masses, averaged over each edge's carriers at 300 K", "program": "The DFT code and BoltzTraP2 26.3.1"}, "notes": ["A carrier's mass is the harmonic mean over directions.", "The distance to the next band is the least at one k-point, among the states within 0.1 eV of the edge.", "A density-of-states mass gives the effective density of states at 300 K, and can lie under the conductivity mass where a band isn't parabolic.", "Values are capped at 50 mₑ. A heavier mass is only rough, and the interpolation's noise can make it far too light.", "Coordinates of k are in the reciprocal axes of the conventional cell.", "The remaining notes are on the crystal's structure and ground state.", "In a crystal of molecules, the gap in r²SCAN+rVV10 was typically 35 to 45% narrower than by G₀W₀ in our tests."], "structure": {"cell": {"a": 7.07, "b": 7.41, "c": 10.522, "alpha": 88.47, "beta": 74.18, "gamma": 76.09}, "sites": [["C", "2i", 0.0126, 0.2103, 0.2898], ["C", "2i", 0.0688, 0.4718, 0.1573], ["C", "2i", 0.053, 0.4047, 0.7399], ["C", "2i", 0.1015, 0.2783, 0.1708], ["C", "2i", 0.1114, 0.669, 0.6032], ["C", "2i", 0.1478, 0.4733, 0.617], ["C", "2i", 0.2035, 0.7387, 0.4814], ["C", "2i", 0.2268, 0.1486, 0.0558], ["C", "2i", 0.2787, 0.3559, 0.5081], ["C", "2i", 0.3277, 0.6269, 0.375], ["C", "2i", 0.3705, 0.4277, 0.3863], ["C", "2i", 0.3897, 0.6618, 0.8512], ["C", "2i", 0.4107, 0.7229, 0.2525], ["C", "2i", 0.5016, 0.2917, 0.284], ["H", "2i", 0.0347, 0.0614, 0.3009], ["H", "2i", 0.1348, 0.5284, 0.0641], ["H", "2i", 0.179, 0.1516, 0.6854], ["H", "2i", 0.1675, 0.1773, 0.9696], ["H", "2i", 0.174, 0.8886, 0.4736], ["H", "2i", 0.229, 0.0047, 0.0813], ["H", "2i", 0.2859, 0.5764, 0.8461], ["H", "2i", 0.3032, 0.792, 0.9053], ["H", "2i", 0.3832, 0.1625, 0.0253], ["H", "2i", 0.3581, 0.6881, 0.1698], ["H", "2i", 0.3607, 0.8729, 0.2712], ["H", "2i", 0.4178, 0.1158, 0.4316], ["H", "2i", 0.4242, 0.3114, 0.7792], ["H", "2i", 0.4963, 0.5851, 0.903], ["O", "2i", 0.0786, 0.2217, 0.7622], ["O", "2i", 0.3148, 0.1737, 0.5238], ["O", "2i", 0.4682, 0.8797, 0.6941]], "relaxed_in": "r²SCAN+rVV10", "starting_structure": "a measured one from the Crystallography Open Database"}, "values": {"electron_mass_mₑ": 11, "electron_masses_by_direction_mₑ": {"at 6° from a": 5.1, "at 8° from the normal to the ab plane": 13, "at 7° from the normal to the ac plane": "over 50"}, "electron_density_of_states_mass_mₑ": 9.4, "effective_density_of_conduction_states_at_300_K_per_cm3": 7.3e+20, "conduction_bottom_at": "zone-boundary point k = (0.5, 0, 0)", "distance_to_the_next_conduction_band_eV": 0.2, "hole_mass_mₑ": 27, "hole_masses_by_direction_mₑ": {"at 10° from [10−1]": 15, "at 20° from b": 28, "at 27° from [1−11]": "over 50"}, "hole_density_of_states_mass_mₑ": 13, "effective_density_of_valence_states_at_300_K_per_cm3": 1.1e+21, "valence_top_at": "zone-boundary point k = (0.5, 0, 0)", "distance_to_the_next_valence_band_eV": 0.06}, "ground_state": {"method": "r²SCAN+rVV10", "program": "dft", "energy_above_hull_meV_per_atom": 143, "magnetic_order": "none"}, "notes_on_the_results": {"notes": ["Electrons, whose edge lies at the zone-boundary point k = (0.5, 0, 0): 5.06 mₑ at 6° from a, 13.3 at 8° from the normal to the ab plane and 130 at 7° from the normal to the ac plane, with a harmonic mean of 10.7. Their density-of-states mass, with all bands and valleys, is 9.42 mₑ. At the edge's own wavevector, the next band lies 0.56 eV higher. Among the states within 0.1 eV of the edge, that vertical distance falls to about 0.20 eV.", "Holes, whose edge lies at the zone-boundary point k = (0.5, 0, 0): 14.7 mₑ at 10° from [10−1], 28.5 at 20° from b and 120 at 27° from [1−11], with a harmonic mean of 27.0. Their density-of-states mass, with all bands and valleys, is 12.6 mₑ. At the edge's own wavevector, the next band lies 0.15 eV lower. Among the states within 0.1 eV of the edge, that vertical distance falls to about 0.06 eV.", "The remaining notes are on the crystal's structure and ground state.", "Its volume ends 6% smaller than in the measured structure from which it began. The calculation leaves out thermal and zero-point expansion."], "on_the_method": {"known_error": "We have no test on crystals of molecules or on bands as narrow as its electrons' and holes', whose masses depend strongly on the functional, and whose real carriers often hop as small polarons."}}, "run_times": {"this_property": ["r²SCAN+rVV10 single point with band energies, 5 runs (62 atoms, 18 k-points): from 12 s (bands at 61 k-points) to 86 s (bands at 320 k-points) on 16 vCPUs, summing to 3.7 min.", "BoltzTraP2, band interpolation and Boltzmann transport (62 atoms, 4 bands, 370 irreducible k-points): 6 s on 4 vCPUs (AMD EPYC).", "Together these used 59 vCPU-minutes."]}}